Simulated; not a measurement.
{"formula": "Mg2IrZn6", "space_group": "P4_2/mnm", "property": "Mössbauer parameters", "of": {"nucleus": "193Ir"}, "method": {"name": "r²SCAN", "program": "dft", "known_error": "These runs use's own PAW data, which differ from the ground state's."}, "notes": ["Spin–orbit coupling is left out, which can move the gradients at and beside Ir. In our tests it moved some heavy elements' by next to nothing, and Bi's in Bi₂Se₃ by over half."], "values": {"sites": {"Ir": {"isomer_shift_mm_per_s": -0.43, "quadrupole_splitting_mm_per_s": -0.56, "Vzz_1e21_V_per_m2": -3.37, "asymmetry": 0.66, "Vzz_axis": "at right angles to c"}}}, "structure": {"cell": {"a": 8.264, "c": 3.878}, "sites": [["Mg", "4f", 0.3378, 0.3378, 0], ["Ir", "2a", 0, 0, 0], ["Zn", "4g", 0.3363, 0.6637, 0], ["Zn", "8i", 0.0045, 0.664, 0]], "relaxed_in": "r²SCAN", "starting_structure": "a calculated one from the Alexandria database"}, "ground_state": {"method": "r²SCAN", "program": "dft", "energy_above_hull_meV_per_atom": 118, "magnetic_order": "none"}, "notes_on_the_results": {"notes": ["The parameters are for atoms at rest. Velocities are for the γ ray of 73 keV. The splitting has the sign of eQVzz, for the ground level's tabulated quadrupole moment Q of +751 mb (Stone, IAEA, INDC(NDS)-0833, 2021).", "At Ir, a coarser mesh of k-points changes the quadrupole splitting by 0.11 mm/s.", "By Löwdin's projections in the DFT code, Ir's d orbitals hold 8.71 electrons, and dxy + dx²−y² − (dxz + dyz)/2 − dz² is +0.11, with z along the axis of Vzz. These counts move charge from anions to cations, so they compare only between sites with like neighbours, and to about 0.03 electron. A positive imbalance makes Vzz more positive, but uneven p orbitals, which aren't counted, often outweigh it.", "The isomer shift is against Ir metal, from the density at the nucleus by a straight line that is fitted to the measured shifts of 7 sites. So few sites make the known error itself unsure, and five of them are complex ions, which we calculated in salts of our own choice."]}, "run_times": {"this_property": ["r²SCAN single point with electric field gradients (18 atoms, 704 k-points): 46 s on 4 vCPUs (Intel Xeon).", "r²SCAN single point with electric field gradients on a coarser k-mesh as a check (18 atoms, 350 k-points): 62 s on 4 vCPUs (Intel Xeon).", "r²SCAN single point (18 atoms, 350 k-points): 53 s on 4 vCPUs (Intel Xeon).", "Together these used 11 vCPU-minutes."]}}